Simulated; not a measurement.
{"formula": "TaCo5Ga4", "space_group": "P4/mmm", "property": "magnetic moments under pressure", "method": {"name": "r²SCAN, from cells of slightly less and more volume with the shape and atoms relaxed, at 0 K", "program": "dft", "known_error": "In our tests of r²SCAN on three strongly magnetic metals, the net moment's fall with pressure was within 12% of the measured one in two of them, but three times too small in YFe₂, and in 29 crystals whose d ln m/d ln V was 1 or more, another meta-GGA found no magnetic order in half, and typically differed by a factor of two in the rest."}, "notes": ["The values leave out spin–orbit coupling.", "The remaining notes are on the crystal's structure and ground state.", "r²SCAN puts the magnetic metals Cr, Fe and Co too low in energy beside many of their compounds, so one that has been made can seem unstable, most of all where that element is among its competing phases.", "r²SCAN can give a metal moments that are too large, or that the real one lacks, and can choose the wrong order."], "caution": "The crystal's structure or ground state is in some doubt; see the notes after the results.", "values": {"log_moment_slope_with_log_volume": 2.67, "hydrostatic_bulk_modulus_GPa": 174}, "structure": {"cell": {"a": 2.885, "c": 14.761}, "sites": [["Ta", "1a", 0, 0, 0], ["Co", "1d", 0.5, 0.5, 0.5], ["Co", "2h", 0.5, 0.5, 0.1139], ["Co", "2h", 0.5, 0.5, 0.3096], ["Ga", "2g", 0, 0, 0.211], ["Ga", "2g", 0, 0, 0.4039]], "relaxed_in": "r²SCAN", "starting_structure": "a guess, made by putting other elements into a known structure and scaling its cell"}, "ground_state": {"method": "r²SCAN", "program": "dft", "energy_above_hull_meV_per_atom": 64, "magnetic_order": "antiferromagnetic"}, "notes_on_the_results": {"notes": ["With 2% less and more volume (steps of 0.02 in ln V), and the shape and atoms relaxed, in the same magnetic order, the pressure changes by +3.64 and −3.30 GPa, which is a bulk modulus of 174 GPa. Each 1% of volume changes a by 0.38% and c by 0.25%.", "The integral of the spin density's size, which is 0.58 μB per atom, changes by −5.35% when squeezed and by +5.34% when stretched, so d ln m/d ln V is 2.67.", "The remaining notes are on the crystal's structure and ground state.", "In its magnetic order, a distortion strains the crystal by up to 2.2%, which is averaged out in the structure that is given."]}, "run_times": {"this_property": ["r²SCAN relaxation in a fixed cell, 6 runs (20 atoms, 360 k-points, spin-polarised): from 57 s to 2.6 min (both of those: 3 steps) on 16 vCPUs, summing to 9.6 min."]}}